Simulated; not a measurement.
{"formula": "Cd2Si2AsP3", "space_group": "C2", "property": "point defect", "of": {"defect": "As vacancy"}, "method": {"name": "r²SCAN supercell at one k-point, searched from several starting structures in PBEsol, corrected for its size, and set against HSE06's band edges", "program": "VASP 6.6.1, with our DFT code for the band edges and the permittivity, and pydefect 0.10.1 for the correction", "known_error": "Seven anion vacancies' levels were 0.6 eV from measured ones on average; formation energies were 0.5 eV off for Schottky and Frenkel pairs, nearly all in halides, and a like calculation of neutral oxygen vacancies was 0.8 eV off."}, "notes": ["Charges from +3 to −3 were calculated, in a supercell of 48 atoms whose images lie 10.5 Å apart. There, at one mean-value k-point, away from Γ, VASP relaxed 21 defect structures with PBEsol, and then, with r²SCAN, the best at each charge that the defect held. A relaxation stops, often at its first step in the second functional, once it is predicted to gain under 4 meV more in the first or 8 meV in the second, and that gain is counted. One that runs out of steps may have up to 50 meV left. The size correction (after Kumagai and Oba) uses a static permittivity of 12.1 to 12.8 by axis.", "The remaining notes are on the crystal's structure and ground state.", "The gap in r²SCAN is typically 20 to 30% too narrow, by our tests."], "caution": "Some of these results are doubtful; see the notes after them.", "structure": {"cell": {"a": 12.007, "b": 5.73, "c": 5.77, "beta": 118.15}, "sites": [["Cd", "4c", 0.1289, 0, 0.8713], ["Si", "4c", 0.1271, 0.4871, 0.3822], ["As", "2a", 0, 0.7016, 0], ["P", "2b", 0, 0.2861, 0.5], ["P", "4c", 0.2497, 0.2394, 0.2969]], "relaxed_in": "r²SCAN", "starting_structure": "a calculated one from the Open Quantum Materials Database"}, "values": {"host_band_gap_eV": 1.91, "stable_charges": [3, 2, 1, 0, -1], "transition_levels": [{"charges": "+3/+2", "above_valence_band_eV": 0.18, "below_conduction_band_eV": 1.73}, {"charges": "+2/+1", "above_valence_band_eV": 0.22, "below_conduction_band_eV": 1.69}, {"charges": "+1/0", "above_valence_band_eV": 0.68, "below_conduction_band_eV": 1.23}, {"charges": "0/-1", "above_valence_band_eV": 0.75, "below_conduction_band_eV": 1.16}], "formation_energy_with_fermi_level_at_valence_band_top_eV": {"+3": 1.47, "+2": 1.65, "+1": 1.87, "0": 2.54, "-1": 3.3, "-2": 5.25, "-3": 7.57}, "formation_energy_with_fermi_level_in_mid_gap_eV": 2.34, "growth_for_these_energies": {"favours_the_defect": "most", "chemical_potentials_from_elements_at_0_K_eV": {"As": -0.39}, "in_equilibrium_with": ["elemental Si", "solid CdSiAs₂ from the Materials Project", "solid Cd₃As₂ from the Materials Project"]}, "opposite_growth": {"chemical_potentials_from_elements_at_0_K_eV": {"As": 0.0}, "in_equilibrium_with": ["elemental As"], "adds_to_formation_energy_eV": 0.38}, "unpaired_electrons": {"+3": 0, "+2": 1, "+1": 0, "0": 1, "-1": 0}, "capture_of_a_carrier": {"charge_before": 0, "captures": "electron", "zero_phonon_line_eV": 1.16, "relaxation_energy_eV": 0.64, "mean_phonon_energy_meV": 19, "huang_rhys_factor": null, "classical_barrier_to_nonradiative_capture_eV": 0.1, "emission_peak_if_radiative_eV": 0.52, "emission_width_at_300_K_eV": 0.44}}, "ground_state": {"method": "r²SCAN", "program": "our DFT code", "energy_above_hull_meV_per_atom": 3, "magnetic_order": "none"}, "notes_on_the_results": {"notes": ["Aligned by the mean electrostatic potential, HSE06's valence-band top lies 0.27 eV below r²SCAN's, and its conduction-band bottom 0.10 eV above r²SCAN's, whose gap is 1.53 eV with the supercell's settings. Unless it is said below, a deep level stays put while those edges move, so its depth changes by that edge's shift.", "At a charge of +3, its 2 nearest Si (at first 2.35 Å away) move about 0.55 Å outwards, and its 2 nearest Cd (at first 2.64 Å away) move about 0.3 Å outwards. At a charge of +2, with one unpaired electron and 49% of the atoms' spin on one Si, its 2 nearest Si (at first 2.35 Å away) move by up to 0.5 Å outwards, and its 2 nearest Cd (at first 2.64 Å away) move about 0.25 Å outwards. At a charge of +1, its 2 nearest Si (at first 2.35 Å away) move about 0.2 Å inwards, and its 2 nearest Cd (at first 2.64 Å away) move about 0.2 Å outwards. At a charge of 0, with one unpaired electron and 52% of the atoms' spin on two Si, its 2 nearest Si (at first 2.35 Å away) move about 0.2 Å inwards, and its 2 nearest Cd (at first 2.64 Å away) move about 0.05 Å inwards. At a charge of −1, one Cd atom nearby moves 1.5 Å towards the site, and then has 2 Si at 2.74 to 2.78 Å, 2 P at 2.88 to 2.96 Å and 2 Cd at 3.39 to 3.65 Å.", "At a charge of −3 it or the atoms near it can rearrange, but the best such structure that was found misses being stable by 0.45 eV where it comes nearest: one Cd atom nearby moves 1.3 Å towards the site, and then has 2 Si at 2.66 to 2.82 Å, 2 P at 2.79 to 2.97 Å and 2 Cd at 3.03 to 3.40 Å.", "These energies put the crystal 3 meV per atom above its competing phases of other formulas, which is within the functional's error, so it is taken as level with them, which narrows the chemical potentials' range or fixes them.", "At a charge of 0 the defect can capture an electron from the conduction-band bottom, which frees 1.16 eV. The atoms then move, by 15.4 amu^½ Å in mass-weighted distance, and give 0.64 eV to phonons, so the emission peaks at 0.52 eV. Of that relaxation, 0.06 eV is the correction for the cell's size, mostly for the ions' polarisation beyond it. The motion and its forces are only those within the cell. By the forces that set off that motion, the phonons' mean energy is 19 meV, and so the Huang–Rhys factor is 34. That makes the band 0.26 eV wide at half its height in the cold, and 0.44 eV at 300 K. The two states' parabolas cross 0.10 eV up, which is the classical barrier to capture without light. Any error in HSE06's gap passes into these energies. Stiff modes rule the phonons' mean energy, and far softer ones the atoms' motion, so that Huang–Rhys factor can't be trusted. In our tests in GaN, this method's emission peaks were 0.15 to 0.9 eV too low.", "That near the valence-band top, and at so high a charge, (+3/+2) and (+2/+1) may not lie in the gap at all, given the error of the correction for the cell's size.", "The size correction reaches 1.7 eV, so the energy at a charge of −3 is less sure. The level (+3/+2) lies inside r²SCAN's own valence band, and would leave the gap if it moved with that edge to HSE06's. The level (+2/+1) lies inside r²SCAN's own valence band, and would leave the gap if it moved with that edge to HSE06's. The charges +2 and 0 are stable by 0.04 eV at most, which is within this method's error, so they may not all be stable. Only the nearest neighbours are listed, so longer bonds may be left out."]}, "run_times": {"this_property": ["Our DFT code, r²SCAN single point (8 atoms, 60 k-points): 8 s on 4 vCPUs (AMD EPYC).", "Our DFT code, HSE06 single point with band energies (8 atoms, 60 k-points, bands at 5 k-points): 96 s on 16 vCPUs (AMD EPYC).", "Our DFT code, r²SCAN single point with band energies (8 atoms, 5×5×5 k-mesh, bands at 4 k-points): 11 s on 4 vCPUs (AMD EPYC).", "Our DFT code, r²SCAN DFPT Γ-point phonons, permittivity and Born charges with their ground state (8 atoms, 96 k-points, further k-points of its own for the field's response): 45 s on 16 vCPUs (AMD EPYC).", "pydefect, finite-size charge corrections, 27 runs: 2 to 3 s each on 4 vCPUs, summing to 59 s.", "Its runs, timed or not, include those on the perfect crystal, and any on an element, but not those behind its hull of competing phases."]}}